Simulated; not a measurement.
{"formula": "Y2Fe2Ga2C", "space_group": "C2/m", "property": "Bader charges", "method": {"name": "r²SCAN, with Bader's analysis of the density", "program": "our DFT code", "known_error": "In our tests on over 100 crystals, our DFT code's and VASP's mean charges of an element differed by 0.01 e in the median, and by about 0.3 e at most, in perchlorates, where our DFT code's match a calculation with all the electrons."}, "notes": ["A Bader charge is not an oxidation state: in a salt it's usually smaller, and in an alloy it also counts how the atoms share the space.", "Our own script averages the atoms' charges, and gives any maximum of the density on a bond between two like atoms of a non-metal or metalloid to those atoms.", "Electrons between the atoms, as in an electride, count as an atom's unless the density has a maximum there.", "The remaining notes are on the crystal's structure and ground state.", "r²SCAN puts the magnetic metals Cr, Fe and Co too low in energy beside many of their compounds, so one that has been made can seem unstable, most of all where that element is among its competing phases.", "r²SCAN can give a metal moments that are too large, or that the real one lacks, and can choose the wrong order."], "values": {"mean_charges_e": {"Y": 1.7, "Fe": 0.06, "Ga": -0.9, "C": -1.73}, "mean_basin_volumes_Å3": {"Y": 15.3, "Fe": 14.4, "Ga": 22.1, "C": 14.4}}, "structure": {"cell": {"a": 10.877, "b": 3.708, "c": 7.227, "beta": 126.04}, "sites": [["Y", "4i", 0.4369, 0, 0.7208], ["Fe", "4i", 0.1953, 0, 0.0696], ["Ga", "4i", 0.145, 0, 0.6748], ["C", "2a", 0, 0, 0]], "relaxed_in": "r²SCAN", "starting_structure": "a calculated one, made by putting other elements into a structure from the Materials Project or the Crystallography Open Database and relaxing it with the learned potential PET-OMat"}, "ground_state": {"method": "r²SCAN", "program": "our DFT code", "energy_above_hull_meV_per_atom": 21, "magnetic_order": "antiferromagnetic"}, "run_times": {"this_property": ["Our DFT code, r²SCAN single point with Bader charges (14 atoms, 360 k-points, spin-polarised): 47 s on 16 vCPUs (AMD EPYC)."]}}